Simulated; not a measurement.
{"guest": "O", "face": "tetragonal MoSi₂(110)", "about": "O on the face and between the atoms under it. That bears on whether it gathers at the face of a growing film of MoSi2, or is buried in it. The face was cut from the crystal with a = 3.22, c = 7.87 Å, with Mo and Si outermost.", "coverage": "3 O atoms in the cell, or 5.6 on each nm². One goes under the face while the others stay on their sites.", "method": "Plane-wave PAW DFT in VASP 6.6.1, with its usual datasets at 450 eV. rev-vdW-DF2 made the structures, from the proposals of the learned potential PET-MAD. RPBE, BEEF-vdW and r²SCAN+rVV10 are single points on those, with all lengths scaled to each one's own lattice. The face is an ideal one, in a small cell with no other defect, and energies are electronic unless they say otherwise. The slab is Mo18Si36, 11.4 Å thick with its lowest 18 atoms held, in a cell of 0.54 nm² by 24.9 Å. Its k-mesh is 3×3 for structures and 5×5 for energies, which are extrapolated from a Gaussian smearing of 0.2 eV, and have a dipole correction. The slab's runs have no spin, and each state was tested for a magnet from one start in rev-vdW-DF2. Against rev-vdW-DF2's, lengths are +0.5% in RPBE, +0.0% in BEEF-vdW, -0.5% in r²SCAN+rVV10. A depth is measured from the surface that a ball of radius 4 Å traces as it rolls over the film's nuclei. An atom is on the face where that is negative, shallow down to 2.15 Å, and deep from there to 4.3 Å.", "search": "PET-MAD relaxed 64 layers on the lone atom's sites, and DFT 3 of them. The layer is the lowest whose atoms all stay apart and on the face. It was then lowered by 1 move of a single atom to a better site on the face. The atom that goes under is PET-MAD's most weakly bound, among those whose removal moves no other by over 0.9 Å, if there are any. PET-MAD relaxed 480 starts of that atom, on the face and under it, and found 124 minima that leave the other atoms on their sites. DFT relaxed the lowest few of each zone. A zone's state is the lowest that ended there. Any structure in which whole planes of the film had slid was set aside, even if lower, since these values are for the unfaulted film. PET-MAD then tried 96 bands between near minima, and 48 pushes of the atom. A top is the highest saddle that DFT converged on the lowest route that was found between two states, and was followed down on both sides. A route may begin at any site on the face whose depth is less than −0.8 Å, since moves along the face are taken to be easier. A lower state or route may exist, and a hop this near the face needn't have the bulk's barrier. Last, as a test, each buried state with a film atom over 0.6 Å off its clean site was shaken at random, by about 0.08 Å an atom, and relaxed again. One such shake can miss an unstable state.", "known_errors": ["Our check against measurements, mostly quoted ones, had only lone atoms in pure metals, with no halogen and only two on a lattice site. It added the interstitials' zero-point energies. For the deepest H's energy against the enthalpy of solution in the bulk, in 14 cases (H), rev-vdW-DF2 was off by a mean 0.11 eV (24% of their mean size), and by 21% in the changes between them, which met our mark. The first figure is 42% in RPBE, 52% in BEEF-vdW and 23% in r²SCAN+rVV10. For the face's state against the deepest, beside the enthalpy of segregation, in 15 cases (C, S, Si and H), rev-vdW-DF2 was off by a mean 0.29 eV (23% of their mean size), and by 56% in the changes between them, which missed our mark. The first figure is 25% in RPBE, 25% in BEEF-vdW and 30% in r²SCAN+rVV10. Those on a lattice site were off by 0.70 eV (50%) and 0.75 eV (79%), against measurements that we had marked beforehand as weak.", "For the barriers against measured ones, most of which are of diffusion in the bulk and were set beside the inner hop's, in 15 cases (C, H, N and O), rev-vdW-DF2 was off by a mean 0.24 eV (18% of their mean size), and by 34% in the changes between them, which missed our mark. The first figure is 17% in RPBE, 19% in BEEF-vdW and 19% in r²SCAN+rVV10.", "In random samples, the differences between a case's states and tops moved by a mean 0.01 eV (1% of their mean size) and at most 0.10 eV, in 174 cases, with two more k-points each way in rev-vdW-DF2. Lone atoms' formation energies then moved by a mean 0.01 eV (1% of their mean size) and at most 0.14 eV, in 171 cases. The Bader charges' grid wasn't tested.", "Our DFT code, a second code with its own datasets, differed on the energies between states and tops by a mean 0.02 eV (1% of their mean size) and at most 0.14 eV, in 122 cases, and in r²SCAN+rVV10 by a mean 0.02 eV (1% of their mean size) and at most 0.15 eV, in 122 cases. It didn't repeat the formation energies.", "On lattice sites, a larger slab moved those differences in rev-vdW-DF2 by a mean 0.11 eV (13% of their mean size) and at most 0.53 eV, in 18 cases, and the formation energies by a mean 0.09 eV (5% of their mean size) and at most 0.59 eV, in 20 cases.", "Between the atoms, a larger slab moved those differences in rev-vdW-DF2 by a mean 0.08 eV (4% of their mean size) and at most 0.37 eV, in 9 cases, and the formation energies by a mean 0.05 eV (4% of their mean size) and at most 0.20 eV, in 9 cases.", "With three times the starts, on the same potential, 1 of 119 states and 1 of 15 tops were new or over 0.05 eV lower."], "states": {"on the face": {"mean_formation_energy_eV": {"from": "H2O less H2, in the gas", "rev-vdW-DF2": -0.95, "RPBE": -0.52, "BEEF-vdW": -0.78, "r²SCAN+rVV10": -0.96, "range": "0.44 eV, 55% of their mean size", "signs": "agree"}, "in_rev-vdW-DF2": {"depth_Å": -1.21, "height_over_the_clean_face's_outermost_atoms_Å": 1.03, "nearest_neighbours_Å": {"Si": [1.74, 1.8], "Mo": [2.12]}, "nearest_other_guest_Å": 2.65, "bader_charge_e": -1.51, "largest_move_of_a_film_atom_Å": 0.4, "strain_energy_of_the_film_without_its_guests_on_the_structures_mesh_eV": 0.83, "wavenumbers_cm-1": "401 451 560", "it_and_its_neighbours_Å": "O 0.00 0.00 1.03; Si -1.25 -1.00 0.36; Si 0.04 1.52 0.06; Mo 1.56 -0.81 -0.14; O -0.96 -2.46 1.26; O -2.64 -0.21 1.07"}}, "shallow": {"energy_over_that_on_the_face_eV": {"rev-vdW-DF2": 1.59, "RPBE": 1.91, "BEEF-vdW": 1.77, "r²SCAN+rVV10": 1.83, "range": "0.32 eV, 18% of their mean size", "signs": "agree"}, "in_rev-vdW-DF2": {"depth_Å": 0.9, "height_over_the_clean_face's_outermost_atoms_Å": -0.52, "nearest_neighbours_Å": {"Si": [1.74], "Mo": [2.11]}, "nearest_other_guest_Å": 2.38, "bader_charge_e": -1.34, "largest_move_of_a_film_atom_Å": 1.13, "strain_energy_of_the_film_without_its_guests_on_the_structures_mesh_eV": 1.95, "wavenumbers_cm-1": "345 394 670", "it_and_its_neighbours_Å": "O 0.00 0.00 -0.52; Si 0.63 0.19 1.08; Mo 0.96 -0.86 -2.19; O 0.54 -1.55 1.34; O -0.98 0.85 1.47"}}, "deep": {"energy_over_that_on_the_face_eV": {"rev-vdW-DF2": 3.6, "RPBE": 3.86, "BEEF-vdW": 3.88, "r²SCAN+rVV10": 4.06, "range": "0.46 eV, 12% of their mean size", "signs": "agree"}, "in_rev-vdW-DF2": {"depth_Å": 3.19, "height_over_the_clean_face's_outermost_atoms_Å": -3.33, "nearest_neighbours_Å": {"Si": [1.8, 1.81], "Mo": [2.08, 2.09]}, "nearest_other_guest_Å": 5.12, "bader_charge_e": -1.6, "largest_move_of_a_film_atom_Å": 0.45, "strain_energy_of_the_film_without_its_guests_on_the_structures_mesh_eV": 2.17, "wavenumbers_cm-1": "461 486 612", "it_and_its_neighbours_Å": "O 0.00 0.00 -3.33; Si -1.26 -0.08 -4.61; Si 0.75 1.09 -2.10; Mo 1.59 -0.12 -4.66; Mo -0.72 -1.42 -1.98; O -1.06 -1.85 1.34; O -2.58 0.35 1.08"}}}, "barriers": {"rates": "By transition-state theory for one atom, at kT/h over the highest in free energy of the top and the two states, with no tunnelling or count of equivalent paths. Only that atom vibrates, harmonically and as in rev-vdW-DF2, with modes under 50 cm⁻¹ raised to that. At a top it has the two modes across its own motion.", "°C": [200, 300, 400], "from the face to the shallow state": {"route": "PET-MAD's route has 5 saddles, of which DFT tried the highest 2. DFT tried the tops of 3 routes.", "inward": {"barrier_eV": {"rev-vdW-DF2": 1.95, "RPBE": 2.09, "BEEF-vdW": 1.95, "r²SCAN+rVV10": 2.12, "range": "0.17 eV, 8% of their mean size"}, "rev-vdW-DF2_zero_point_change_to_the_top_eV": -0.03, "rev-vdW-DF2_prefactor_at_300_°C_per_s": "8.5e+12", "log10_rate_constant_per_s": {"rev-vdW-DF2": [-7.6, -3.9, -1.4], "RPBE": [-9.0, -5.2, -2.4], "BEEF-vdW": [-7.6, -4.0, -1.4], "r²SCAN+rVV10": [-9.4, -5.5, -2.7], "range": [1.8, 1.6, 1.3]}}, "outward": {"no_single_barrier_or_rate": "On PET-MAD the route passes a minimum 2.0 eV under this state, at a depth of -1.2 Å, from which it has to climb 1.0 eV. If it is that deep, it would hold the atom, and the top's height wouldn't give the time that this way takes.", "top_over_this_state_eV": {"rev-vdW-DF2": 0.36, "RPBE": 0.18, "BEEF-vdW": 0.18, "r²SCAN+rVV10": 0.29, "range": "0.18 eV, 71% of their mean size"}}, "top_in_rev-vdW-DF2": {"depth_Å": 0.42, "height_over_the_clean_face's_outermost_atoms_Å": -0.17, "nearest_neighbours_Å": {"Si": [1.75, 2.07]}, "nearest_other_guest_Å": 2.43, "bader_charge_e": -1.39, "largest_move_of_a_film_atom_Å": 1.27, "strain_energy_of_the_film_without_its_guests_on_the_structures_mesh_eV": 1.67, "wavenumbers_cm-1": "362 575", "it_and_its_neighbours_Å": "O 0.00 0.00 -0.17; Si 1.08 0.12 1.19; Si -2.07 0.09 -0.06; O 0.90 -1.66 1.41; O 0.12 1.24 1.92"}, "minima_on_its_two_sides_in_rev-vdW-DF2": {"outer": {"is": "with a further guest on another site", "depth_Å": -0.87, "eV_against_the_top_on_the_structures_mesh": -1.03}, "inner": {"is": "with a further guest on another site", "depth_Å": 0.77, "eV_against_the_top_on_the_structures_mesh": -0.41}}}, "from the shallow state to the deep state": {"route": "PET-MAD's route has 5 saddles, of which DFT tried the highest 2. DFT tried the tops of 3 routes.", "inward": {"barrier_eV": {"rev-vdW-DF2": 2.82, "RPBE": 2.74, "BEEF-vdW": 2.9, "r²SCAN+rVV10": 3.05, "range": "0.31 eV, 11% of their mean size"}, "rev-vdW-DF2_zero_point_change_to_the_top_eV": -0.03, "rev-vdW-DF2_prefactor_at_300_°C_per_s": "7.7e+12", "log10_rate_constant_per_s": {"rev-vdW-DF2": [-16.9, -11.7, -8.0], "RPBE": [-16.0, -10.9, -7.4], "BEEF-vdW": [-17.7, -12.3, -8.6], "r²SCAN+rVV10": [-19.3, -13.7, -9.7], "range": [3.3, 2.8, 2.3]}}, "outward": {"barrier_eV": {"rev-vdW-DF2": 0.81, "RPBE": 0.79, "BEEF-vdW": 0.79, "r²SCAN+rVV10": 0.82, "range": "0.03 eV, 4% of their mean size"}, "rev-vdW-DF2_zero_point_change_to_the_top_eV": -0.04, "rev-vdW-DF2_prefactor_at_300_°C_per_s": "9.8e+12", "log10_rate_constant_per_s": {"rev-vdW-DF2": [4.8, 6.2, 7.3], "RPBE": [5.0, 6.4, 7.4], "BEEF-vdW": [4.9, 6.4, 7.4], "r²SCAN+rVV10": [4.6, 6.1, 7.2], "range": [0.4, 0.3, 0.2]}}, "top_in_rev-vdW-DF2": {"depth_Å": 2.91, "height_over_the_clean_face's_outermost_atoms_Å": -2.97, "nearest_neighbours_Å": {"Si": [1.84, 1.88, 1.91], "Mo": [2.04]}, "nearest_other_guest_Å": 4.54, "bader_charge_e": -1.65, "largest_move_of_a_film_atom_Å": 0.58, "strain_energy_of_the_film_without_its_guests_on_the_structures_mesh_eV": 2.51, "wavenumbers_cm-1": "364 582", "it_and_its_neighbours_Å": "O 0.00 0.00 -2.97; Si 1.36 0.91 -2.14; Si -0.73 -0.22 -4.70; Si -1.48 0.91 -2.17; Mo -0.20 -1.72 -1.89; O -0.55 -2.07 1.41; O -2.06 0.14 1.07"}, "minima_on_its_two_sides_in_rev-vdW-DF2": {"outer": {"is": "deep", "depth_Å": 2.76, "eV_against_the_top_on_the_structures_mesh": -0.39}, "inner": {"is": "deep", "depth_Å": 3.19, "eV_against_the_top_on_the_structures_mesh": -0.78}}}}, "doubts": ["Some of these results are doubtful; see the notes after them."], "notes_on_the_results": {"doubts": ["The shallow state isn't the lowest that was found. A structure with a further guest on another site lies 0.08 eV lower, in rev-vdW-DF2 on the structures' mesh, and such structures weren't sought for themselves.", "The top before the shallow state has a minimum on its inner side that lies 0.08 eV under that side's state, so the barrier from there is that much higher."]}, "run_times": ["rev-vdW-DF2 single points on a crystal at several volumes in VASP (3 atoms): 444 s on 16 vCPUs (AMD EPYC).", "RPBE single points on a crystal at several volumes in VASP (3 atoms): 72 s on 16 vCPUs (AMD EPYC).", "BEEF-vdW single points on a crystal at several volumes in VASP (3 atoms): 454 s on 16 vCPUs (AMD EPYC).", "r²SCAN+rVV10 single points on a crystal at several volumes in VASP (3 atoms): 568 s on 16 vCPUs (AMD EPYC).", "a search with the learned potential PET-MAD, 11 runs (54 to 57 atoms): 14 to 5,332 s each on 16 vCPUs (AMD EPYC, Intel Xeon).", "rev-vdW-DF2 relaxation of a slab in VASP, with the learned potential PET-MAD choosing the steps, 22 runs (54 to 57 atoms): 320 to 1,978 s each on 16 vCPUs (AMD EPYC, Intel Xeon).", "rev-vdW-DF2 single point on a slab in VASP, with Bader's charges by critic2, 8 runs (54 to 57 atoms): 416 to 826 s each on 16 vCPUs (AMD EPYC, Intel Xeon).", "RPBE, BEEF-vdW and r²SCAN+rVV10 single points on a slab in VASP, 6 runs (54 to 57 atoms): 1,854 to 3,968 s each on 16 vCPUs (AMD EPYC, Intel Xeon).", "rev-vdW-DF2 test for spin in VASP (54 atoms): 5,185 s on 16 vCPUs (AMD EPYC).", "rev-vdW-DF2 test for spin, force constants of a guest, and single point without it in VASP, 5 runs (57 atoms): 1,365 to 2,447 s each on 16 vCPUs (AMD EPYC).", "rev-vdW-DF2 search for a saddle in VASP, with the learned potential PET-MAD choosing the steps, 8 runs (57 atoms): 868 to 1,678 s each on 16 vCPUs (AMD EPYC, Intel Xeon).", "rev-vdW-DF2 relaxations from a saddle's two sides in VASP, with the learned potential PET-MAD choosing the steps, 2 runs (57 atoms): 1,270 to 2,307 s each on 16 vCPUs (AMD EPYC).", "rev-vdW-DF2 band between two minima in VASP, with the learned potential PET-MAD choosing the steps (57 atoms): 4,819 s on 32 vCPUs (AMD EPYC).", "rev-vdW-DF2 relaxation of a molecule, and its single points in four functionals, in VASP, 2 runs (2 to 3 atoms): 132 to 209 s each on 16 vCPUs (AMD EPYC)."]}